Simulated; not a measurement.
{"title": "On amorphous SiO₂ with 4.1 F per nm², Si(CH₃)₃(NMe₂) hands one NMe₂ to one Si atom, and leaves with one of the surface's halogen atoms", "sort": "barrier of a ligand exchange", "process": "A model of a step in thermal atomic layer etching. Materials and reagents are varied systematically, so this pair needn't be a known or workable etch.", "equation": "F* + Si(CH₃)₃(NMe₂) → NMe₂* + SiF(CH₃)₃", "notation": "A star marks what is bound to the surface. Each gas is the one written molecule, though some would condense or form dimers, as those of Al and Ga do strongly. NMe₂ is dimethylamide.", "surface": "amorphous SiO₂ with 4.1 F per nm². The reacting atom is one of the top Si atoms, chosen for its bonds to F. It starts with 3 O and 1 F as neighbours, of which 1 F is terminal. Only paths that hand the ligand to that atom were searched.", "series": [{"series": "On fluorides and fluorinated surfaces, Si(CH₃)₃(NMe₂) hands one NMe₂ to a metal atom, and leaves with one of the surface's halogen atoms", "what_changes": "the surface", "here": "amorphous SiO₂ with 4.1 F per nm²"}, {"series": "On amorphous SiO₂ with 4.1 F per nm², Si(CH₃)₃L hands one L to one Si atom, and leaves with one of the surface's halogen atoms", "what_changes": "the ligand L", "here": "NMe₂"}], "method": {"slab": "The slab was cut from a glass that the learned potential PET-MAD-S 1.6 quenched from the melt, and that r²SCAN+rVV10 relaxed to zero stress. Its lower part is held, and the cut bonds there are capped with H or OH. That potential chose which silanols to condense, and annealed the top, and r²SCAN+rVV10 then chose among several forms. F took the place of every silanol's OH, and one Si bears two. A search with that potential then led to a lower form of its top, which DFT confirmed and relaxed. For this record DFT relaxed all but the 43 held atoms of the slab's 95 (Si₂₉H₆O₅₄F₆), in a periodic cell of 12.05 by 12.04 Å at 91° (1.45 nm²) that is 27.5 Å high.", "dft": "Plane-wave PAW DFT, with a cutoff of 570 eV (around which the plane waves fade out), the Γ point alone, Gaussian smearing of 0.02 eV and a dipole correction. Each gas is one molecule in a box, at the same cutoff. Structures were converged on r²SCAN+rVV10's own forces, to 0.03 eV/Å unless a doubt says otherwise, by our optimiser, in which a learned potential only chooses the next point. Each energy is then a single point with a search for lower electronic states, magnetic ones included. The values in HSE06-D3(BJ), rev-vdW-DF2, RPBE and ωB97M-V are such single points on r²SCAN+rVV10's structures, and not those methods' own minima or saddles. RPBE has no dispersion term, so can put a state that dispersion binds, as it does a large adsorbed molecule, far too high.", "search": "Paths were searched with the potential PET-MAD (PET-MAD-S 1.6, learned from r²SCAN without spin), with D3(BJ) added. From 1 choice of reacting atoms it relaxed 224 poses with the bonds half made, tried to climb from 37 of them to saddles, and drove the bonds from 20 other starts, and found 6 paths, repeats included. 3 of the lowest paths were then tried in DFT. The record gives one that runs downhill from the gas if there is one, and otherwise the lowest, preferring those without side reactions. Each saddle has a negative curvature in DFT, and was followed down on both sides. A lower path, or another reaction altogether, may exist. Any barrier between the gas and the path's start wasn't searched for in DFT. Where a path's products lie above its saddle, it was ranked mostly by their energy in the potential. The potential also searched for deeper bound states, from about 30 starts in which the ligand had already passed. By the potential, none was deep enough for its rise to the products to exceed the path's largest.", "clusters": "A value “on a cluster” is the slab's in ωB97M-V, plus the named method's less ωB97M-V's on C5H18FNO3Si2, which is cut from each structure around the reacting atoms, with H on its 3 cut bonds. A gas is its own cluster. Those runs are the DFT code's, all-electron and scalar-relativistic, with the functionals in x2c-TZVPPall with added diffuse functions, and with no counterpoise correction. CCSD(T) is on restricted Hartree–Fock orbitals, with a frozen core and frozen natural orbitals, in x2c-TZVPPall, and MP2 adds the step to x2c-QZVPPall with diffuse functions, without extrapolating. Whatever the cluster leaves out, such as most of a molecule's binding by dispersion, stays the hybrid's. As a test of the cut, the change from r²SCAN+rVV10 to ωB97M-V in the barrier differs by 0.00 eV between cluster and slab, or 0% of that value.", "zero_point_terms": "They are harmonic, from the vibrations of 12 atoms at and around the reacting bonds, with all the others held. None is given for a value whose free molecule isn't wholly among those atoms.", "warnings": "The optimiser's points go through the program's interface for dynamics, which can warn of a trajectory's energy whenever the search jumps to an unrelated structure. A real change of electronic state at a given structure shows against its single point, and is then listed as a doubt."}, "known_errors": ["This sort missed our check against the temperatures at which chlorosilanes begin to exchange Cl for F on fluoride powders, which tests only an order. Over 14 cases, the path's highest point over the free reagent in r²SCAN+rVV10 put 16 of 22 like pairs (73%) in the measured order, where the mark was 75% and chance gives 50%. No other reagent or sort of surface was tested. Si(CH₃)₄, which doesn't react, lay above SiCl₄ on 5 of the 5 fluorides that have both values, where the mark was 5 of 6. No single step's measured barrier was found.", "A search with twice the effort and another seed led DFT to a highest saddle or a product over 0.1 eV lower in 8 of 28 repeated cases (by up to 1.19 eV), and to another sort of outcome in 3. On bare oxides alone, it found a lower one in 4 of 7. A finer k-mesh changed 14 cases' energies by 0.003 eV on average (0.4% of their mean size), and by at most 0.01.", "Molecules and crystals passed our check of the changes between like cases, against measured or tabulated enthalpies, which include the vibrations that these energies lack. r²SCAN+rVV10's mean errors, with their shares of the enthalpies' mean size, were 0.17 eV (5%) for 19 sublimations of halides, 0.10 eV (9%) for 13 gaseous dimers and adducts, 0.31 eV (33%) for 9 gas reactions that each exchange two to four F for Cl (half of it from InF₃ alone) and 0.33 eV (35%) for 4 reactions that form gaseous acetylacetonates. In the first two groups its values mostly lie above the enthalpies. On r²SCAN+rVV10's structures the four shares were 4, 8, 50 and 52% in HSE06-D3(BJ); 11, 10, 39 and 46% in rev-vdW-DF2; 43, 42, 41 and 53% in RPBE; 4, 5, 35 and 24% in ωB97M-V.", "Energies are electronic ones, extrapolated to no smearing, with no zero-point, thermal or entropy terms and no spin–orbit coupling. They hold for this slab and coverage, and the slab's size wasn't varied for this case."], "doubts": ["Some of these results are doubtful; see the notes after them."], "reacting_bonds": {"site_and_mechanism": "Si goes to a terminal F of the same Si atom", "bonds_to_form": ["N109–Si75", "Si96–F90"], "bonds_to_break": ["Si96–N109"], "bonds_free_to_break_or_stay": ["F90–Si75"]}, "outcome": "One saddle was found on the path.", "values": [{"quantity": "barrier", "definition": "The energy of the saddle less that of the adsorbed complex. The path itself starts 0.54 eV above the latter, and no barrier between those two was calculated.", "eV": {"r²SCAN+rVV10": 1.08, "CCSD(T) on a cluster": 1.2, "HSE06-D3(BJ)": 1.24, "rev-vdW-DF2": 1.09, "RPBE": 1.32, "ωB97M-V": 1.08}, "agreement": "The slab's 4 methods with dispersion span 0.16 eV, or 15% of r²SCAN+rVV10's value.", "zero_point_term_to_add_eV": {"r²SCAN+rVV10": -0.02}}, {"quantity": "saddle's energy from the gas", "definition": "The energy of the saddle less that of the reactants apart. It's negative where the saddle lies below the gas's level.", "eV": {"r²SCAN+rVV10": 0.53, "CCSD(T) on a cluster": 0.64, "HSE06-D3(BJ)": 0.62, "rev-vdW-DF2": 0.64, "RPBE": 1.85, "ωB97M-V": 0.5}, "agreement": "The slab's 4 methods with dispersion agree on the sign, and span 0.14 eV, or 26% of r²SCAN+rVV10's value. RPBE, without dispersion, has the same sign as r²SCAN+rVV10."}, {"quantity": "reverse barrier", "definition": "The energy of the saddle less that of the path's end.", "eV": {"r²SCAN+rVV10": 1.09, "CCSD(T) on a cluster": 1.16, "HSE06-D3(BJ)": 1.18, "rev-vdW-DF2": 1.07, "RPBE": 1.32, "ωB97M-V": 1.11}, "agreement": "The slab's 4 methods with dispersion span 0.11 eV, or 10% of r²SCAN+rVV10's value.", "zero_point_term_to_add_eV": {"r²SCAN+rVV10": -0.02}}, {"quantity": "largest rise", "definition": "Each method's own largest rise from one state to a later one, between the reactants and the products, among the states that it calculated. In r²SCAN+rVV10 it's from the adsorbed complex to the saddle.", "eV": {"r²SCAN+rVV10": 1.08, "CCSD(T) on a cluster": 1.2, "HSE06-D3(BJ)": 1.24, "rev-vdW-DF2": 1.09, "RPBE": 1.85, "ωB97M-V": 1.08}, "agreement": "The slab's 4 methods with dispersion span 0.16 eV, or 15% of r²SCAN+rVV10's value.", "zero_point_term_to_add_eV": {"r²SCAN+rVV10": -0.02}}, {"quantity": "adsorption energy", "definition": "The energy of the adsorbed complex less that of the reactants apart. It's negative where the gas binds, before it reacts. Only places near the reacting sites were searched.", "eV": {"r²SCAN+rVV10": -0.55, "CCSD(T) on a cluster": -0.56, "HSE06-D3(BJ)": -0.62, "rev-vdW-DF2": -0.45, "RPBE": 0.53, "ωB97M-V": -0.58}, "agreement": "The slab's 4 methods with dispersion agree on the sign, and span 0.17 eV, or 31% of r²SCAN+rVV10's value. RPBE, without dispersion, has the opposite sign to r²SCAN+rVV10."}, {"quantity": "reaction energy", "definition": "The energy of the products apart less that of the reactants apart. It's negative where the step releases energy. The surface after was relaxed from this path's end, and may not be in its lowest form.", "eV": {"r²SCAN+rVV10": -0.36, "CCSD(T) on a cluster": -0.33, "HSE06-D3(BJ)": -0.38, "rev-vdW-DF2": -0.36, "RPBE": -0.3, "ωB97M-V": -0.38}, "agreement": "The slab's 4 methods with dispersion agree on the sign, and span 0.02 eV, or 6% of r²SCAN+rVV10's value. RPBE, without dispersion, has the same sign as r²SCAN+rVV10."}, {"quantity": "reaction energy before anything leaves", "definition": "The energy of the path's end less that of the reactants apart.", "eV": {"r²SCAN+rVV10": -0.56, "CCSD(T) on a cluster": -0.52, "HSE06-D3(BJ)": -0.56, "rev-vdW-DF2": -0.43, "RPBE": 0.53, "ωB97M-V": -0.61}, "agreement": "The slab's 4 methods with dispersion agree on the sign, and span 0.18 eV, or 32% of r²SCAN+rVV10's value. RPBE, without dispersion, has the opposite sign to r²SCAN+rVV10."}, {"quantity": "desorption energy of what leaves", "definition": "The energy of the products apart less that of the path's end. It includes the surface's relaxation afterwards, and no barrier to it was searched for.", "eV": {"r²SCAN+rVV10": 0.2, "CCSD(T) on a cluster": 0.19, "HSE06-D3(BJ)": 0.18, "rev-vdW-DF2": 0.07, "RPBE": -0.83, "ωB97M-V": 0.23}, "agreement": "The slab's 4 methods with dispersion agree on the sign, and span 0.16 eV, or 80% of r²SCAN+rVV10's value. RPBE, without dispersion, has the opposite sign to r²SCAN+rVV10."}], "notes": ["No rate is given, since the barrier or the vibrations that were calculated don't support one."], "states": {"about": "All of these are r²SCAN+rVV10's, unless a key names another method. An atom's number is its place in the cell, and a bonded neighbour is any atom within about 1.3 times the sum of the covalent radii, which at a saddle can be a mere contact. Energies count from the surface before the step, with any arriving gas far away. An imaginary wavenumber is from DFT's curvature along a direction that the optimiser's model gave, so its size is a lower limit. A slab's gap and edges are those of the whole thin slab at its k-points, surface states and underside included, so they aren't the material's own. Where a molecule has no bound empty level, its LUMO is a state of its box. The dipole is the whole cell's, and is positive where its positive end is on top.", "in_order": [{"state": "the surface before the step", "is": "a minimum", "lengths_Å": {"F90–Si75": 1.56}, "bonded_neighbours_Å": {"Si75": "F90 1.56, O89 1.61, O80 1.61, O73 1.61", "F90": "Si75 1.56"}, "bader_charges_e": {"Si75": 3.37, "F90": -0.85}, "gap_eV": {"r²SCAN+rVV10": 6.57, "HSE06-D3(BJ)": 7.71}, "band_edges_from_the_vacuum_eV": {"r²SCAN+rVV10": {"highest_filled": -9.01, "lowest_empty": -2.44}, "HSE06-D3(BJ)": {"highest_filled": -9.99, "lowest_empty": -2.28}}, "dipole_e_Å": -1.03}, {"state": "the arriving gas", "is": "a molecule of SiC₅H₁₅N", "lengths_Å": {"Si96–N109": 1.74}, "bonded_neighbours_Å": {"Si96": "N109 1.74, C105 1.87, C101 1.87, C97 1.88", "N109": "C111 1.45, C110 1.45, Si96 1.74"}, "bader_charges_e": {"Si96": 3.02, "N109": -1.51}, "homo_lumo_gap_eV": {"r²SCAN+rVV10": 4.76, "HSE06-D3(BJ)": 5.12}}, {"state": "the adsorbed complex", "is": "a minimum off the path, the lowest that was found with the gas whole, which may lie at another site", "energy_eV": -0.55, "lengths_Å": {"Si96–N109": 1.72, "H116–Si75": 3.03, "H102–O56": 2.51}, "bonded_neighbours_Å": {"O56": "Si41 1.62, Si62 1.62", "Si75": "F90 1.57, O89 1.61, O80 1.61, O73 1.61", "Si96": "N109 1.72, C97 1.86, C101 1.88, C105 1.88", "H102": "C101 1.09", "N109": "C111 1.44, C110 1.44, Si96 1.72", "H116": "C111 1.10"}, "bader_charges_e": {"O56": -1.68, "Si75": 3.37, "Si96": 3.02, "H102": 0.0, "N109": -1.54, "H116": -0.03, "sum over the atoms from the gas": 0.03}, "gap_eV": {"r²SCAN+rVV10": 2.65, "HSE06-D3(BJ)": 3.47}, "dipole_e_Å": -0.91}, {"state": "the path's start", "is": "a minimum", "energy_eV": 0.0, "lengths_Å": {"N109–Si75": 1.95, "Si96–F90": 2.94, "Si96–N109": 1.88, "F90–Si75": 1.68}}, {"state": "the saddle", "is": "a saddle", "energy_eV": 0.53, "lengths_Å": {"N109–Si75": 1.82, "Si96–F90": 1.92, "Si96–N109": 2.08, "F90–Si75": 1.88}, "angles_deg": {"Si96–N109–Si75": 102, "F90–Si75–N109": 76, "N109–Si96–F90": 69, "Si75–F90–Si96": 106}, "imaginary_wavenumber_per_cm": 126, "bonded_neighbours_Å": {"Si75": "O89 1.63, O73 1.65, O80 1.68, N109 1.82, F90 1.88", "F90": "Si75 1.88, Si96 1.92", "Si96": "C101 1.88, C105 1.88, C97 1.89, F90 1.92, N109 2.08", "N109": "C110 1.48, C111 1.49, Si75 1.82, Si96 2.08"}, "bader_charges_e": {"Si75": 3.33, "F90": -0.89, "Si96": 2.98, "N109": -1.54}, "gap_eV": {"r²SCAN+rVV10": 4.87, "HSE06-D3(BJ)": 5.68}, "dipole_e_Å": -0.26}, {"state": "the path's end", "is": "a minimum", "energy_eV": -0.56, "lengths_Å": {"N109–Si75": 1.69, "Si96–F90": 1.63, "Si96–N109": 3.56, "F90–Si75": 3.14}, "bonded_neighbours_Å": {"Si75": "O89 1.62, O73 1.63, O80 1.64, N109 1.69", "F90": "Si96 1.63", "Si96": "F90 1.63, C105 1.86, C97 1.86, C101 1.86", "N109": "C110 1.46, C111 1.46, Si75 1.69"}, "bader_charges_e": {"Si75": 3.33, "F90": -0.89, "Si96": 3.06, "N109": -1.54}, "gap_eV": {"r²SCAN+rVV10": 4.0, "HSE06-D3(BJ)": 4.94}, "dipole_e_Å": -0.46}, {"state": "the surface after the step", "is": "a minimum", "lengths_Å": {"N109–Si75": 1.68}, "bonded_neighbours_Å": {"Si75": "O89 1.62, O73 1.63, O80 1.63, N109 1.68", "N109": "C111 1.45, C110 1.45, Si75 1.68"}, "bader_charges_e": {"Si75": 3.33, "N109": -1.58}, "gap_eV": {"r²SCAN+rVV10": 4.02, "HSE06-D3(BJ)": 4.93}, "band_edges_from_the_vacuum_eV": {"r²SCAN+rVV10": {"highest_filled": -5.94, "lowest_empty": -1.92}, "HSE06-D3(BJ)": {"highest_filled": -6.68, "lowest_empty": -1.75}}, "dipole_e_Å": -0.61}, {"state": "the leaving gas", "is": "a molecule of SiC₃H₉F", "lengths_Å": {"Si96–F90": 1.61}, "bonded_neighbours_Å": {"F90": "Si96 1.61", "Si96": "F90 1.61, C105 1.86, C101 1.86, C97 1.86"}, "bader_charges_e": {"F90": -0.88, "Si96": 3.06}, "homo_lumo_gap_eV": {"r²SCAN+rVV10": 7.3, "HSE06-D3(BJ)": 7.62}}]}, "structures": {"about": "Positions in Å of the reacting groups and the atoms that hold them, with the vacuum along +z. The minima and saddles are r²SCAN+rVV10's. The slab is periodic in its plane, so two bonded atoms may be printed a cell apart.", "the path's start": "O73 2.73 8.72 15.21; Si75 1.95 7.26 15.44; O80 0.53 8.03 15.96; O89 1.15 6.45 14.25; F90 3.38 6.45 15.08; Si96 3.64 6.32 18.00; C97 3.40 5.42 19.63; H98 4.38 5.40 20.12; H99 2.71 5.93 20.31; H100 3.08 4.39 19.52; C101 3.90 8.13 18.34; H102 3.54 8.78 17.54; H103 3.41 8.43 19.27; H104 4.97 8.33 18.46; C105 5.04 5.49 17.11; H106 4.77 4.49 16.75; H107 5.40 6.07 16.27; H108 5.85 5.35 17.83; N109 2.01 6.20 17.08; C110 0.92 6.52 18.07; C111 1.79 4.78 16.65; H112 1.04 7.53 18.44; H113 0.98 5.81 18.89; H114 -0.04 6.43 17.58; H115 2.53 4.50 15.91; H116 1.85 4.12 17.52; H117 0.79 4.69 16.21", "the saddle": "O73 2.78 8.65 15.24; Si75 1.90 7.30 15.56; O80 0.44 8.05 15.94; O89 1.37 6.41 14.29; F90 3.51 6.35 15.43; Si96 4.06 6.00 17.24; C97 3.80 4.62 18.50; H98 4.76 4.51 19.02; H99 3.03 4.77 19.25; H100 3.61 3.65 18.01; C101 4.50 7.61 18.10; H102 4.07 8.50 17.64; H103 4.19 7.59 19.14; H104 5.59 7.73 18.07; C105 5.60 5.36 16.39; H106 5.38 4.50 15.76; H107 6.06 6.13 15.76; H108 6.34 5.03 17.13; N109 2.02 6.41 17.14; C110 1.48 7.11 18.33; C111 1.25 5.14 16.97; H112 1.86 8.13 18.37; H113 1.78 6.58 19.23; H114 0.39 7.16 18.28; H115 1.69 4.53 16.19; H116 1.26 4.59 17.91; H117 0.21 5.36 16.71", "the path's end": "O73 2.95 8.46 15.32; Si75 1.81 7.34 15.62; O80 0.41 8.14 15.90; O89 1.58 6.39 14.33; F90 4.67 6.08 15.40; Si96 5.63 5.83 16.69; C97 5.00 4.30 17.55; H98 5.79 3.83 18.13; H99 4.20 4.58 18.24; H100 4.61 3.56 16.86; C101 5.55 7.25 17.89; H102 4.55 7.69 17.92; H103 5.77 6.88 18.89; H104 6.26 8.04 17.65; C105 7.34 5.68 15.98; H106 7.36 5.01 15.12; H107 7.67 6.67 15.65; H108 8.06 5.31 16.71; N109 2.12 6.38 16.98; C110 1.95 7.03 18.28; C111 1.63 5.01 16.99; H112 2.28 8.07 18.23; H113 2.56 6.53 19.03; H114 0.91 7.02 18.61; H115 1.91 4.49 16.07; H116 2.07 4.47 17.83; H117 0.54 4.95 17.10"}, "notes_on_the_results": {"doubts": ["This is one patch of 1.5 nm² of one glass, whose sites differ from each other and from other patches'. It has strained small rings, and hollows about 5 Å deep. Its highest filled level lies at its back.", "The path's start lies 0.54 eV above the adsorbed complex. No path up to it was converged, so a higher saddle may lie there."]}, "run_times": ["search for a molecule's low forms with the learned potential OrbMol-v2, 2 runs (14 to 22 atoms): 22 to 108 s each on 8 vCPUs (AMD EPYC).", "search for the step's paths with the learned potential PET-MAD and D3(BJ) (117 atoms): 5,979 s on 16 vCPUs (AMD EPYC).", "r²SCAN+rVV10 relaxation, with the learned potential PET-MAD choosing the steps, 7 runs (95 to 117 atoms): 51 to 131 s each on 16 vCPUs (AMD EPYC, Intel Xeon).", "r²SCAN+rVV10 single point, with a search for lower electronic states, 10 runs (95 to 117 atoms): 70 to 139 s each on 16 vCPUs (AMD EPYC, Intel Xeon).", "r²SCAN+rVV10 relaxation of a molecule in the DFT code, with the learned potential PET-MAD choosing the steps, 3 runs (14 to 22 atoms): 24 to 84 s each on 8 vCPUs (AMD EPYC, Intel Xeon).", "r²SCAN+rVV10 single point of a molecule in the DFT code, with a search for lower electronic states, 5 runs (14 to 22 atoms): 28 to 99 s each on 8 vCPUs (AMD EPYC, Intel Xeon).", "r²SCAN+rVV10 search for saddles and their ends in the DFT code, with the learned potential PET-MAD choosing the steps (117 atoms): 776 s on 16 vCPUs (AMD EPYC).", "rev-vdW-DF2 single point of a molecule in the DFT code, with a search for lower electronic states, 4 runs (14 to 22 atoms): 25 to 68 s each on 8 vCPUs (AMD EPYC, Intel Xeon).", "RPBE single point of a molecule in the DFT code, with a search for lower electronic states, 4 runs (14 to 22 atoms): 11 to 38 s each on 8 vCPUs (AMD EPYC).", "HSE06-D3(BJ) single point of a molecule in the DFT code, with a search for lower electronic states, 2 runs (22 atoms): 17 to 21 s each on one H200.", "ωB97M-V single point of a molecule in the DFT code, with a search for lower electronic states, 3 runs (14 to 22 atoms): 18 to 19 s each on one H200.", "HSE06-D3(BJ) single point of a molecule in the DFT code, with a search for lower electronic states, 2 runs (14 atoms): 36 to 38 s each on 8 vCPUs (AMD EPYC, Intel Xeon).", "ωB97M-V single point of a molecule in the DFT code, with a search for lower electronic states (14 atoms): 84 s on 8 vCPUs (AMD EPYC).", "rev-vdW-DF2 single point, with a search for lower electronic states, 3 runs (95 to 103 atoms): 32 to 52 s each on 16 vCPUs (AMD EPYC).", "RPBE single point, with a search for lower electronic states, 3 runs (95 to 103 atoms): 28 to 45 s each on 16 vCPUs (AMD EPYC, Intel Xeon).", "HSE06-D3(BJ) single point, with a search for lower electronic states, 2 runs (95 atoms): 13 s each on one H200.", "ωB97M-V single point, with a search for lower electronic states, 2 runs (95 atoms): 22 to 24 s each on one H200.", "rev-vdW-DF2 single points on 4 structures in the DFT code, with a search for lower electronic states (117 atoms): 242 s on 16 vCPUs (Intel Xeon).", "RPBE single points on 4 structures in the DFT code, with a search for lower electronic states (117 atoms): 183 s on 16 vCPUs (Intel Xeon).", "HSE06-D3(BJ) single points on 4 structures in the DFT code, with a search for lower electronic states (117 atoms): 61 s on one H100.", "ωB97M-V single points on 4 structures in the DFT code, with a search for lower electronic states (117 atoms): 121 s on one H100.", "r²SCAN+rVV10 force constants by finite differences in the DFT code, 5 runs (95 to 117 atoms): 213 to 1,357 s each on 16 vCPUs (AMD EPYC, Intel Xeon).", "r²SCAN+rVV10 force constants by finite differences in the DFT code, 2 runs (14 to 22 atoms): 117 to 302 s each on 8 vCPUs (AMD EPYC).", "search for bound states with the learned potential PET-MAD and D3(BJ) (117 atoms): 456 s on 16 vCPUs (AMD EPYC).", "search for low forms with the learned potential PET-MAD and D3(BJ) (103 atoms): 1,406 s on 16 vCPUs (Intel Xeon).", "HSE06-D3(BJ) single point, with a search for lower electronic states (103 atoms): 457 s on 16 vCPUs (Intel Xeon).", "ωB97M-V single point, with a search for lower electronic states (103 atoms): 485 s on 16 vCPUs (AMD EPYC).", "r²SCAN+rVV10 relaxation of a molecule in the DFT code, with the learned potential OrbMol-v2 choosing the steps, 2 runs (14 to 22 atoms): 19 to 61 s each on 16 vCPUs (AMD EPYC).", "a run of the DFT code that needed more memory (14 atoms): 55 s on 8 vCPUs (AMD EPYC).", "single points of a molecule or a capped cluster in HSE06-D3(BJ), ωB97M-V, r²SCAN+rVV10, in a triple-zeta basis, in the DFT code, 7 runs (8 to 30 atoms): 7 to 75 s each on 8 vCPUs (Intel Xeon).", "CCSD(T) of a molecule or a capped cluster in a triple-zeta basis, with MP2 in a quadruple-zeta one, in the DFT code, 2 runs (8 to 14 atoms): 15 to 61 s each on 8 vCPUs (AMD EPYC, Intel Xeon).", "CCSD(T) of a molecule or a capped cluster in a triple-zeta basis, with MP2 in a quadruple-zeta one, in the DFT code, 2 runs (16 to 22 atoms): 76 to 153 s each on 16 vCPUs (Intel Xeon).", "CCSD(T) of a molecule or a capped cluster in a triple-zeta basis, with MP2 in a quadruple-zeta one, in the DFT code, 3 runs (30 atoms): 182 to 229 s each on 32 vCPUs (AMD EPYC)."]}